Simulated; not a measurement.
{"formula": "MnP3O9", "space_group": "P-1", "property": "band gap", "method": {"name": "HSE06, without phonons or spin–orbit coupling", "program": "dft", "known_error": "In our tests on 44 magnetic insulators of 3d metals, HSE06 missed the measured gap, mostly an edge of absorption, by 0.7 eV on average, and was usually too wide."}, "notes": ["Excitations within a partly filled d shell can absorb light far below this gap.", "Coordinates of k are in the reciprocal axes of the conventional cell.", "The remaining notes are on the crystal's structure and ground state.", "r²SCAN+U can choose the wrong magnetic order, or give one to a crystal that really has none."], "caution": "The crystal's structure or ground state is in some doubt; see the notes after the results.", "structure": {"cell": {"a": 6.699, "b": 6.995, "c": 7.173, "alpha": 95.05, "beta": 102.7, "gamma": 92.82}, "sites": [["Mn", "2i", 0.1028, 0.1694, 0.352], ["P", "2i", 0.0963, 0.6649, 0.3007], ["P", "2i", 0.2159, 0.1351, 0.9487], ["P", "2i", 0.4613, 0.3088, 0.7137], ["O", "2i", 0.0629, 0.2993, 0.8936], ["O", "2i", 0.0594, 0.8128, 0.4552], ["O", "2i", 0.0834, 0.4589, 0.3245], ["O", "2i", 0.1341, 0.9456, 0.8357], ["O", "2i", 0.2612, 0.1336, 0.1627], ["O", "2i", 0.35, 0.1754, 0.5394], ["O", "2i", 0.303, 0.7386, 0.254], ["O", "2i", 0.4209, 0.2047, 0.8978], ["O", "2i", 0.4261, 0.5126, 0.7278]], "relaxed_in": "r²SCAN+U (U = 1.7 eV on Mn)", "starting_structure": "a calculated one from the Materials Project"}, "values": {"band_gap_eV": 3.47, "gap_type": "indirect", "valence_top_at": "zone-boundary point k = (0, 0.5, −0.5)", "conduction_bottom_at": "zone-boundary point k = (0.5, 0.5, −0.5)", "least_direct_gap_eV": 3.51, "least_direct_gap_at": "zone-boundary point k = (0, 0.5, −0.5)", "sizes_of_the_largest_moments_within_atomic_spheres_μB": {"Mn": 3.3}}, "ground_state": {"method": "r²SCAN+U", "program": "dft", "energy_above_hull_meV_per_atom": 53, "band_gap_eV": 1.94, "magnetic_order": "antiferromagnetic"}, "notes_on_the_results": {"notes": ["The remaining notes are on the crystal's structure and ground state.", "The crystal's relaxation moved far from the starting structure.", "The crystal lies 53 meV per atom above another structure of this formula, one from the Materials Project in space group Pccn."]}, "run_times": {"this_property": ["HSE06 single point with band energies (26 atoms, 3×3×3 k-mesh, bands at 9 k-points, spin-polarised): 84 s on 16 vCPUs (Intel Xeon)."]}}